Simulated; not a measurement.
{"formula": "Ca3La3(BO3)5", "space_group": "P6_3mc", "property": "pair of antisites", "of": {"defect": "Ca and La on each other's sites", "charge": 0}, "method": {"name": "r²SCAN supercell, relaxed in a fixed cell", "program": "dft", "known_error": "It wasn't checked against measurement; in our tests larger cells changed it by up to 0.52 eV, and may change it by more where the two atoms aren't neighbours or leave their sites."}, "notes": ["Two nearby atoms of unlike elements, from among B, Ca and La, were exchanged in a supercell of 104 atoms that repeats every 10.5 Å, and all atoms were relaxed in the fixed cell.", "Only the neutral defect was calculated, though in a crystal with a gap a charged one may cost less.", "An element's sites are numbered in the order in which the structure lists them.", "The remaining notes are on the crystal's structure and ground state.", "The gap in r²SCAN is typically 20 to 30% too narrow, by our tests."], "values": {"energy_to_exchange_two_nearby_atoms_eV": 0.99}, "structure": {"cell": {"a": 10.52, "c": 6.393}, "sites": [["Ca", "6c", 0.473, 0.527, 0], ["La", "6c", 0.1563, 0.8437, 0.3202], ["B", "2a", 0, 0, 0.4852], ["B", "2b", "1/3", "2/3", 0.3355], ["B", "6c", 0.1989, 0.8011, 0.7863], ["O", "6c", 0.0754, 0.9246, 0.9786], ["O", "6c", 0.2265, 0.7735, 0.9839], ["O", "6c", 0.4096, 0.5904, 0.3351], ["O", "12d", 0.0724, 0.3738, 0.685]], "relaxed_in": "r²SCAN", "starting_structure": "a measured one from the Crystallography Open Database"}, "ground_state": {"method": "r²SCAN", "program": "dft", "energy_above_hull_meV_per_atom": 0, "magnetic_order": "none"}, "notes_on_the_results": {"notes": ["The cheapest pair that stays exchanged is Ca–La (3.58 Å), whose exchange takes 0.99 eV.", "The mean distance to the atoms that were nearest to each site goes from 2.36 to 2.42 Å with La on Ca's site (6 O) and from 2.61 to 2.60 Å with Ca on La's site (8 O, which end at 2.38 to 2.94 Å). Those atoms are each site's nearest before the swap, and needn't be so afterwards.", "The crystal's gap in r²SCAN is 4.98 eV, and the swap leaves no level deep in it, and no free electrons or holes.", "A learned potential (PET-OMat) gave DFT its first guesses, and found no other low minimum by pushing the atoms around this pair, leaving aside any in which it goes back. Also relaxed: B1–La (3.56 Å), 7.29 eV higher. B1–La (3.04 Å) doesn't count, since on relaxing one of the two atoms goes back to its own site. Further pairs were relaxed only with that potential, which puts B2–Ca (3.33 Å), B3–Ca (2.85 Å), B2–Ca (3.68 Å) and 5 more higher, though it can misrank them."]}, "run_times": {"this_property": ["The learned potential PET-OMat, relaxations of a supercell with an antisite pair, 2 runs (104 atoms): 83 s (1 defect position) and 2.8 min (10 defect positions) on 16 vCPUs (AMD EPYC).", "r²SCAN relaxation in a fixed cell, 5 runs (104 atoms, 2×2×2 k-mesh): from 44 s (6 steps) to 3.0 min (21 steps) on 16 vCPUs, summing to 8.2 min.", "r²SCAN single point, 9 runs: from 20 s (52 atoms, 54 k-points) to 1.8 min (104 atoms, 3×3×3 k-mesh) on 16 vCPUs, summing to 9.8 min.", "r²SCAN single point (52 atoms, 16 k-points): 30 s on 4 vCPUs (Intel Xeon).", "Together these used 5.9 vCPU-hours.", "Its runs, timed or not, include those on the perfect crystal."]}}